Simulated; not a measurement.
{"formula": "Mg3In2S6", "space_group": "P3m1", "property": "refractive index and optical absorption", "method": {"name": "r²SCAN+rVV10 by independent particles, moved to HSE06's gap, without excitons, local fields, phonons or spin–orbit coupling", "program": "dft", "known_error": "In our tests on 54 crystals with direct gaps over 1.2 eV, it missed the refractive index measured below the gap by 3% on average, while Abbe numbers were about a quarter too high, and absorption near the edge was often only half the measured."}, "notes": ["The onsets share the error of HSE06's gap. In our tests on 150 semiconductors to which it gave 1 to 4 eV, HSE06 missed the measured gap by 0.3 eV on average, and was up to about 1 eV too narrow in ionic ones.", "The remaining notes are on the crystal's structure and ground state.", "The gap in r²SCAN+rVV10 is typically 20 to 30% too narrow, by our tests."], "structure": {"cell": {"a": 4.072, "c": 17.593}, "sites": [["Mg", "1a", 0, 0, 0], ["Mg", "1a", 0, 0, 0.3952], ["Mg", "1b", "1/3", "2/3", 0.5726], ["In", "1b", "1/3", "2/3", 0.1909], ["In", "1c", "2/3", "1/3", 0.7864], ["S", "1a", 0, 0, 0.2218], ["S", "1a", 0, 0, 0.5363], ["S", "1a", 0, 0, 0.8636], ["S", "1b", "1/3", "2/3", 0.0452], ["S", "1b", "1/3", "2/3", 0.3572], ["S", "1b", "1/3", "2/3", 0.7146]], "relaxed_in": "r²SCAN+rVV10", "starting_structure": "a calculated one from the Alexandria database"}, "values": {"refractive_index_at_long_wavelengths": 2.29, "electronic_permittivity": 5.24, "refractive_index_at_589_nm": 2.46, "refractive_index_at_589_nm_by_polarisation": {"across c": 2.43, "along c": 2.52}, "birefringence_at_long_wavelengths": 0.029, "birefringence_at_589_nm": 0.089, "abbe_number": null, "onset_of_direct_absorption_at_1_per_μm_eV": 2.41, "onset_above_band_gap_eV": 0.26, "onset_of_direct_absorption_at_10_per_μm_eV": 3.19, "direct_absorption_at_589_nm_per_μm": 0, "efficiency_of_an_ideal_solar_cell_0.5_μm_thick_by_direct_absorption_percent": 12.5}, "ground_state": {"method": "r²SCAN+rVV10", "program": "dft", "energy_above_hull_meV_per_atom": 106, "magnetic_order": "none"}, "notes_on_the_results": {"notes": ["Every transition is moved up by 0.52 eV, which makes the least direct gap 2.35 eV, as in HSE06. The band gap in HSE06 is 2.15 eV, and without phonons nothing is absorbed between the two.", "The transition across r²SCAN+rVV10's least direct gap, at Γ, is weak: its Kane energy 2|p|²/m is 0.87 eV, as a mean over polarisations (1.3 across c and 0.00 along c). That is summed over the 2 transitions within about 0.03 eV of the lowest. The first transition at that point whose mean Kane energy is 1 eV or more lies 0.06 eV higher.", "The polarisations' onsets lie close together: their spread, from where one reaches 1 per μm to where all do, is 0.04 eV.", "Up to 9 eV, the mean ε₂, smoothed by 0.1 eV, has peaks of 2.4 at 3.7 eV, 5.9 at 5.3 eV and 9.1 at 7.0 eV.", "The mean index rises by 0.2059 from 656 to 486 nm, for an Abbe number of 7.1, which doesn't count, since the crystal absorbs at or near those wavelengths.", "Sunlight (AM1.5G) offers 11.5 mA/cm² above the band gap of 2.15 eV, of which a film 500 nm thick on a mirror, with no reflection at its front, absorbs 7.4 by direct transitions. With only the radiative loss of a perfect absorber with that gap, a film's efficiency would be 12.5%."]}, "run_times": {"this_property": ["HSE06 single point with band energies (11 atoms, 36 k-points, bands at 5 k-points): 23 s on 16 vCPUs (AMD EPYC).", "r²SCAN+rVV10 single point with independent-particle optics (11 atoms, 98 k-points, 94 bands, k·p interpolation between the k-points): 36 s on 4 vCPUs (AMD EPYC).", "r²SCAN+rVV10 single point with independent-particle optics (11 atoms, 98 k-points, 1 k-point for the optics, 19 empty bands): 22 s on 4 vCPUs (AMD EPYC).", "Together these used 10 vCPU-minutes."]}}